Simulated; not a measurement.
{"formula": "Mg4PtAu", "space_group": "P4/mmm", "property": "electric field gradients and quadrupole couplings", "method": {"name": "r²SCAN", "program": "dft", "known_error": "These runs use's own PAW data, which differ from the ground state's."}, "notes": ["The gradients are for atoms at rest. Vzz is the tensor's principal value of largest size. A coupling is the size of eQVzz/h, for the isotope's tabulated quadrupole moment Q (Stone, IAEA, INDC(NDS)-0833, 2021).", "Spin–orbit coupling is left out, which can move the gradients at and beside Pt and Au. In our tests it moved some heavy elements' by next to nothing, and Bi's in Bi₂Se₃ by over half.", "We haven't compared a gradient at Pt with measurement, so the known error doesn't cover it."], "caution": "Some of these results are doubtful; see the notes after them.", "structure": {"cell": {"a": 4.445, "c": 6.363}, "sites": [["Mg", "4i", 0, 0.5, 0.2403], ["Pt", "1a", 0, 0, 0], ["Au", "1d", 0.5, 0.5, 0.5]], "relaxed_in": "r²SCAN", "starting_structure": "a calculated one from the Alexandria database"}, "values": {"sites": {"Mg": {"Vzz_1e21_V_per_m2": -0.51, "asymmetry": 0.69, "isotope": "25Mg", "quadrupole_coupling_size_MHz": 2.44, "highest_NQR_line_MHz": 0.679}, "Pt": {"Vzz_1e21_V_per_m2": -1.25, "asymmetry": 0.0}, "Au": {"Vzz_1e21_V_per_m2": -2.9, "asymmetry": 0.0, "Vzz_axis": "along c", "isotope": "197Au", "quadrupole_coupling_size_MHz": 38.4, "highest_NQR_line_MHz": 19.2}}}, "ground_state": {"method": "r²SCAN", "program": "dft", "energy_above_hull_meV_per_atom": 73, "magnetic_order": "none"}, "notes_on_the_results": {"notes": ["At Au, a coarser mesh of k-points changes the gradient by 21%.", "By Löwdin's projections in the DFT code, Au's d orbitals hold 9.87 electrons, and dxy + dx²−y² − (dxz + dyz)/2 − dz² is 0.00, with z along the axis of Vzz. These counts move charge from anions to cations, so they compare only between sites with like neighbours, and to about 0.03 electron. A positive imbalance makes Vzz more positive, but uneven p orbitals, which aren't counted, often outweigh it.", "The gradient at Pt is what is left of large parts that cancel.", "The gradient at Au is less sure than the known error says. Those of linear gold(I) were 11 to 38% too small, and those of square-planar gold(III) up to 1.9 mm/s off, most of all where the measured one is near zero.", "At Mg and Pt, a coarser mesh of k-points may change the gradient by up to a quarter, or by 0.04 × 10²¹ V/m² where it is small."]}, "run_times": {"this_property": ["r²SCAN single point with electric field gradients (6 atoms, 2,916 k-points): 84 s on 4 vCPUs (Intel Xeon).", "r²SCAN single point with electric field gradients on a coarser k-mesh as a check (6 atoms, 1,372 k-points): 15 s on 4 vCPUs (Intel Xeon).", "r²SCAN single point (6 atoms, 720 k-points): 9 s on 4 vCPUs (AMD EPYC).", "Together these used 7.2 vCPU-minutes."]}}